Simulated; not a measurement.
{"formula": "Rb2CeNdSe4", "space_group": "P2/m", "property": "magnetic ground state among collinear orders", "method": {"name": "r²SCAN+rVV10", "program": "our DFT code", "known_error": "On compounds of Ce, Yb and the actinides in our tests, it told rightly whether a magnet has a net moment or is an antiferromagnet in 29 of 41, and gave moments to 30 of 43 that have no magnetic order. Its competing phases and elements may have used any of our builds. Put on one zero, their energies agreed within 0.13 meV per atom in nine of ten, but about one magnetic run in fifty ended in another state."}, "notes": ["The moments are spins alone, and a site's is that within a sphere whose radius is about 0.4 of its atom's shortest bond.", "Nd is calculated as trivalent, with its 4f electrons held in the core, so their moment and levels are left out. Its PAW file is pslibrary's, regenerated with an added f projector that was set by agreement with VASP.", "r²SCAN leaves the 4f electron of trivalent Ce at the Fermi level, which can make an insulator a metal. A partly filled 4f shell has several states in r²SCAN, and a calculation can end in one that is up to 0.1 eV per atom above the lowest.", "The moment on Ce is the spin alone, without the orbital moment, which opposes the spin and is usually larger."], "caution": "Some of these results are doubtful; see the notes after them.", "structure": {"cell": {"a": 7.559, "b": 4.364, "c": 8.286, "beta": 107.69}, "sites": [["Rb", "1a", 0, 0, 0], ["Rb", "1e", 0.5, 0.5, 0], ["Ce", "1f", 0, 0.5, 0.5], ["Nd", "1g", 0.5, 0, 0.5], ["Se", "2m", 0.236, 0, 0.7033], ["Se", "2n", 0.2669, 0.5, 0.2966]], "relaxed_in": "r²SCAN+rVV10", "starting_structure": "a calculated one from the Alexandria database"}, "values": {"magnetic_order_without_the_4f_moments_of_Nd": "antiferromagnetic", "kind_of_order_is_decided_in_this_method": false, "net_moment_without_the_4f_moments_of_Nd_μB_per_formula_unit": 0.0, "site_moments_without_the_4f_moments_of_Nd_μB": {"Ce": [1.01, -1.01]}, "list_of_orders": [{"order": "the ground state's order (spins opposed in all of the Ce–Ce pairs at 4.36 Å, none at 7.56 Å and all at 8.29 Å)", "energy_meV_per_magnetic_atom": -0.4}, {"order": "spins opposed in all of the Ce–Ce pairs at 4.36 Å, none at 7.56 Å and none at 8.29 Å", "energy_meV_per_magnetic_atom": -0.4}, {"order": "spins opposed in all of the Ce–Ce pairs at 4.36 Å, all at 7.56 Å and none at 8.29 Å", "energy_meV_per_magnetic_atom": -0.2}, {"order": "spins opposed in all of the Ce–Ce pairs at 4.36 Å, all at 7.56 Å and all at 8.29 Å", "energy_meV_per_magnetic_atom": -0.2}, {"order": "parallel spins", "energy_meV_per_magnetic_atom": 0}]}, "ground_state": {"method": "r²SCAN+rVV10", "program": "our DFT code", "energy_above_hull_meV_per_atom": 0}, "notes_on_the_results": {"notes": ["By their coarse meshes of k-points, the list's energies can be several meV off.", "The magnetic order is undecided, since the lowest states are too close to rank with confidence. One of them has a net moment of 1.0 μB per formula unit, and the values are for another. Spins are opposed in all of the Ce–Ce pairs at 4.36 Å. The spins form alternating (011) layers, 3.8 Å apart.", "This is the lowest state found from nine collinear starts. The list's distances and energies, per Ce, are from rougher runs with fewer k-points, on the structure relaxed from parallel spins. With the full k-points, and relaxed only where that promised a gain, this state lies 0.3 meV per Ce below parallel spins. Relaxing this order promised next to no gain, so its structure is the one to which the parallel start relaxed. The gap depends on the order: in r²SCAN+rVV10 and on the same k-points, another state, with a net moment of 1.0 μB per formula unit, has a gap that is 0.06 eV narrower. The list leaves out further states, from 0.0 up.", "Beside the open 4f shell of trivalent Ce, the gap in r²SCAN+rVV10 usually opens at the 4f levels, and one of this size was typically a third of HSE06's in our tests."]}}